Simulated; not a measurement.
{"formula": "Fe2Si", "space_group": "P-3m1", "property": "plasma frequency and Fermi velocity", "method": {"name": "r²SCAN", "program": "The DFT code and BoltzTraP2 26.3.1", "known_error": "In our tests on 28 metals, its plasma frequencies missed the measured ones by 13% in the median and were mostly too high, most of all in the magnets Fe and FeSn, at 1.7 and 2.6 times the measured."}, "notes": ["BoltzTraP2 interpolated the bands from 449 irreducible k-points. The sums over the Fermi surface are at 300 K, without spin–orbit coupling. The plasma frequency is Drude's, unscreened. All electrons are taken to have one mean free path λ, which isn't calculated. Correlations that make electrons heavier are left out.", "These are the figures of the magnetic order that is given, and can change much with that order.", "The remaining notes are on the crystal's structure and ground state.", "r²SCAN puts the magnetic metals Cr, Fe and Co too low in energy beside many of their compounds, so one that has been made can seem unstable, most of all where that element is among its competing phases.", "r²SCAN can give a metal moments that are too large, or that the real one lacks, and can choose the wrong order."], "values": {"plasma_frequency_eV": 3.2, "rms_fermi_velocity_1e5_m_per_s": 4.05, "resistivity_times_mean_free_path_1e-16_ohm_m2": 21.3, "lowest_plasma_frequency_eV": 0.59, "highest_plasma_frequency_eV": 3.9, "resistivity_times_mean_free_path_along_best_axis_1e-16_ohm_m2": 14.6, "resistivity_times_mean_free_path_along_worst_axis_1e-16_ohm_m2": 269}, "structure": {"cell": {"a": 3.898, "c": 4.813}, "sites": [["Fe", "1a", 0, 0, 0], ["Fe", "1b", 0, 0, 0.5], ["Fe", "2d", "1/3", "2/3", 0.1789], ["Si", "2d", "1/3", "2/3", 0.6797]], "relaxed_in": "r²SCAN", "starting_structure": "a calculated one from the Materials Project"}, "ground_state": {"method": "r²SCAN", "program": "dft", "energy_above_hull_meV_per_atom": 28, "magnetic_order": "antiferromagnetic"}, "notes_on_the_results": {"notes": ["The plasma frequency is 3.90 eV in the ab plane and 0.59 along c, with a root mean square of 3.20.", "The resistivity times λ is 14.6 × 10⁻¹⁶ Ω m² in the ab plane and 269 along c, with a harmonic mean of 21.3."]}, "run_times": {"this_property": ["r²SCAN single point with band energies, 5 runs (12 atoms, 845 k-points, spin-polarised): from 21 s (bands at 69 k-points) to 49 s (bands at 449 k-points) on 16 vCPUs, summing to 2.3 min.", "BoltzTraP2, band interpolation and Boltzmann transport, 3 runs (12 atoms, 14 bands): from 5 s (69 irreducible k-points) to 6 s (449 irreducible k-points) on 4 vCPUs (AMD EPYC), summing to 16 s.", "Together these used 38 vCPU-minutes."]}}